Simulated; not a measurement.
{"formula": "Mg8Ni2In", "space_group": "C2/m", "property": "relaxed structure and formation energy", "method": {"name": "r²SCAN", "program": "dft", "known_error": "On alloys and other crystals with few anions or none in our tests, it missed measured formation enthalpies by 0.05 eV per atom and volumes by 1.5% on average. Its competing phases and elements may have used any of our builds. Put on one zero, their energies agreed within 0.13 meV per atom in nine of ten, but about one magnetic run in fifty ended in another state."}, "notes": ["A learned potential took the relaxation's first steps, and DFT finished it. No distortion of lower symmetry was looked for, except any that an order of spins or orbitals brings, so the crystal may be unstable against one.", "The hull is built from a list of measured and predicted phases of these elements, in the same method. Most of those were relaxed by a learned potential and then loosely by DFT, which in a few left the potential's cell as it was.", "In our tests the cohesive energies of 22 transition metals missed by 0.4 eV per atom on average, and a compound carries its elements' errors in proportion.", "The states at the Fermi level are averaged over about 0.1 eV.", "A label such as Mg1 counts that element's sites, in the structure's order.", "The formation energy is relative to hcp Mg, ferromagnetic fcc Ni and tetragonal In.", "Our list of phases has no other structure of this formula, so none was compared."], "values": {"formation_energy_eV_per_atom": -0.039, "energy_above_hull_meV_per_atom": 69, "cohesive_energy_eV_per_atom": 2.35, "band_gap_eV": 0.0, "states_at_fermi_level_per_eV_per_atom": 0.36, "unenhanced_sommerfeld_coefficient_mJ_per_K2_per_mol_of_atoms": 0.85, "density_g_per_cm3": 3.2, "volume_Å3_per_atom": 20.12, "magnetic_order": "none", "dimensions_of_bonding": 3, "is_polar": false, "nearest_neighbours_Å": {"Mg–Ni": 2.54, "Mg–In": 3.0}, "neighbours": {"Mg1": "2 Ni at 2.54 Å (146° apart), 1 In at 3.00 Å and 8 Mg at 3.08 to 3.25 Å", "Mg2": "2 Ni at 2.63 Å (110° apart), 6 Mg at 2.94 to 3.25 Å and 1 In at 3.02 Å", "Mg3": "2 Ni at 2.60 and 2.64 Å (110° apart), 7 Mg at 3.01 to 3.20 Å and 2 In at 3.26 and 3.27 Å", "Ni": "8 Mg at 2.54 to 2.64 Å [square antiprism]", "In": "12 Mg at 3.00 to 3.27 Å [cuboctahedron]"}, "lowest_mixture_of_other_formulas": [{"formula": "Mg2Ni", "space_group": "P6_222", "share_of_atoms": 0.545, "formation_energy_eV_per_atom": -0.123, "structure_is_from": "the Materials Project"}, {"formula": "Mg3In", "space_group": "Pm-3m", "share_of_atoms": 0.364, "formation_energy_eV_per_atom": -0.111, "structure_is_from": "the Materials Project"}, {"formula": "Mg", "share_of_atoms": 0.091}], "energy_above_that_mixture_meV_per_atom": 69}, "structure": {"cell": {"a": 7.942, "b": 11.804, "c": 4.855, "beta": 103.5}, "sites": [["Mg", "4g", 0, 0.2543, 0], ["Mg", "4i", 0.3892, 0, 0.2034], ["Mg", "8j", 0.1947, 0.134, 0.5765], ["Ni", "4h", 0, 0.3176, 0.5], ["In", "2a", 0, 0, 0]], "relaxed_in": "r²SCAN", "before_relaxation": {"source": "a calculated one from the Alexandria database", "space_group": "C2/m", "cell": {"a": 7.965, "b": 11.869, "c": 4.944, "beta": 103.9}, "sites": [["Mg", "4g", 0, 0.255, 0], ["Mg", "4i", 0.3913, 0, 0.2069], ["Mg", "8j", 0.1961, 0.1338, 0.5795], ["Ni", "4h", 0, 0.3162, 0.5], ["In", "2a", 0, 0, 0]]}}, "notes_on_the_results": {"notes": ["No lower state came from starting with parallel or opposed spins."]}, "run_times": {"relaxation_and_ground_state": ["The learned potential PET-OMat, first guess at the structure, which DFT may not use (11 atoms): 9 s on 4 vCPUs (AMD EPYC).", "r²SCAN single point, 4 runs (11 atoms): from 18 s (175 k-points, light settings) to 27 s (45 k-points, spin-polarised) on 4 vCPUs (Intel Xeon), summing to 84 s.", "r²SCAN single point, 9 runs: from 6 s (11 atoms, 175 k-points, spin-polarised, light settings) to 25 s (11 atoms, 441 k-points) on 16 vCPUs, summing to 2.1 min.", "r²SCAN relaxation, 2 runs (11 atoms): 11 s (441 k-points, 4 steps) and 19 s (200 k-points, 5 steps) on 16 vCPUs.", "r²SCAN single point with band energies (11 atoms, 200 k-points, bands at 305 k-points): 8 s on 16 vCPUs (AMD EPYC).", "Together these used 50 vCPU-minutes."]}}